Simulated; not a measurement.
{"formula": "LaPd2Zn4", "space_group": "P4_2/mnm", "property": "plasma frequency and Fermi velocity", "method": {"name": "r²SCAN", "program": "The DFT code and BoltzTraP2 26.3.1", "known_error": "In our tests on 28 metals, its plasma frequencies missed the measured ones by 13% in the median and were mostly too high, most of all in the magnets Fe and FeSn, at 1.7 and 2.6 times the measured."}, "notes": ["BoltzTraP2 interpolated the bands from 1395 irreducible k-points. The sums over the Fermi surface are at 300 K, without spin–orbit coupling. The plasma frequency is Drude's, unscreened. All electrons are taken to have one mean free path λ, which isn't calculated. Correlations that make electrons heavier are left out."], "structure": {"cell": {"a": 7.576, "c": 4.254}, "sites": [["La", "2a", 0, 0, 0], ["Pd", "4f", 0.2749, 0.2749, 0], ["Zn", "8i", 0.1462, 0.592, 0]], "relaxed_in": "r²SCAN", "starting_structure": "a calculated one from the Alexandria database"}, "values": {"plasma_frequency_eV": 4.54, "rms_fermi_velocity_1e5_m_per_s": 6.2, "resistivity_times_mean_free_path_1e-16_ohm_m2": 15.8, "lowest_plasma_frequency_eV": 3.98, "highest_plasma_frequency_eV": 5.48, "resistivity_times_mean_free_path_along_best_axis_1e-16_ohm_m2": 11.1, "resistivity_times_mean_free_path_along_worst_axis_1e-16_ohm_m2": 20.1}, "ground_state": {"method": "r²SCAN", "program": "dft", "energy_above_hull_meV_per_atom": 0, "magnetic_order": "none"}, "notes_on_the_results": {"notes": ["The plasma frequency is 3.98 eV in the ab plane and 5.48 along c, with a root mean square of 4.54. On their own k-mesh, these sums have 0.36 states per eV and atom at the Fermi level.", "The resistivity times λ is 20.1 × 10⁻¹⁶ Ω m² in the ab plane and 11.1 along c, with a harmonic mean of 15.8."]}, "run_times": {"this_property": ["r²SCAN single point with band energies (14 atoms, 180 k-points, bands at 42 k-points): 26 s on 4 vCPUs (AMD EPYC).", "r²SCAN single point with band energies, 9 runs (14 atoms, 180 k-points): from 12 s (bands at 96 k-points) to 32 s (bands at 697 k-points) on 16 vCPUs (AMD EPYC), summing to 3.5 min.", "BoltzTraP2, band interpolation and Boltzmann transport, 5 runs (14 atoms, 8 bands): from 3 s (42 irreducible k-points) to 13 s (1,395 irreducible k-points) on 4 vCPUs (AMD EPYC), summing to 34 s.", "Together these used 59 vCPU-minutes."]}}